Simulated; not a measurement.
{"formula": "Ca2AuN", "space_group": "R3m", "property": "refractive index and optical absorption", "method": {"name": "r²SCAN by independent particles, moved to HSE06's gap, without excitons, local fields, phonons or spin–orbit coupling", "program": "dft", "known_error": "In our tests on 54 crystals with direct gaps over 1.2 eV, it missed the refractive index measured below the gap by 3% on average, while Abbe numbers were about a quarter too high, and absorption near the edge was often only half the measured."}, "notes": ["Coordinates of k are in the reciprocal axes of the conventional cell.", "The remaining notes are on the crystal's structure and ground state.", "With spin–orbit coupling a gap in r²SCAN is usually too narrow, so it needn't be nearer the real one than the gap without."], "caution": "Some of these results are doubtful; see the notes after them.", "values": {"refractive_index_at_long_wavelengths": 3.35, "electronic_permittivity": 11.3, "refractive_index_at_589_nm": 3.79, "refractive_index_at_589_nm_by_polarisation": {"across c": 3.77, "along c": 4.03}, "birefringence_at_long_wavelengths": 0.258, "birefringence_at_589_nm": 0.262, "abbe_number": null, "onset_of_direct_absorption_at_1_per_μm_eV": 1.17, "onset_above_band_gap_eV": 0.18, "onset_of_direct_absorption_at_10_per_μm_eV": 1.54, "direct_absorption_at_589_nm_per_μm": 37, "efficiency_of_an_ideal_solar_cell_0.5_μm_thick_by_direct_absorption_percent": 26.5}, "structure": {"cell": {"a": 3.621, "c": 21.255}, "sites": [["Ca", "3a", 0, 0, 0], ["Ca", "3a", 0, 0, 0.2167], ["Au", "3a", 0, 0, 0.4414], ["N", "3a", 0, 0, 0.6074]], "relaxed_in": "r²SCAN", "starting_structure": "a calculated one from the Alexandria database"}, "ground_state": {"method": "r²SCAN", "program": "dft", "energy_above_hull_meV_per_atom": 24, "magnetic_order": "none"}, "notes_on_the_results": {"notes": ["Every transition is moved up by 0.15 eV, which makes the least direct gap 1.16 eV, as in HSE06. The band gap in HSE06 is 0.99 eV, and without phonons nothing is absorbed between the two.", "The transition across r²SCAN's least direct gap, at the zone-boundary point k = (0, 0.5, 1), is allowed: its Kane energy 2|p|²/m is 1.30 eV, as a mean over polarisations (1.8 across c and 0.24 along c). That is summed over the 2 transitions within about 0.03 eV of the lowest.", "The polarisations' onsets lie close together: their spread, from where one reaches 1 per μm to where all do, is 0.06 eV.", "Up to 8 eV, the mean ε₂, smoothed by 0.1 eV, has peaks of 13 at 2.1 eV, 16 at 3.1 eV, 7.6 at 4.0 eV and 5.4 at 6.5 eV.", "Light of 589 nm lies above the direct gap, so the index there is the real part of a complex one, which we haven't tested and which can change fast with the wavelength. The mean index doesn't rise from 656 nm to 486, where it is 4.19 and 3.18, so it has no Abbe number.", "Sunlight (AM1.5G) offers 48.7 mA/cm² above the band gap of 0.99 eV, of which a film 500 nm thick on a mirror, with no reflection at its front, absorbs 41.3 by direct transitions. With only the radiative loss of a perfect absorber with that gap, a film's efficiency would be 26.5%.", "Spin–orbit coupling, which is left out, narrows the least direct gap by 0.14 eV, and may move the onsets by as much.", "The onsets share the error of HSE06's gap. In our tests on 27 semiconductors to which it gave under 1 eV, HSE06 missed the measured gap by 0.2 eV on average.", "The remaining notes are on the crystal's structure and ground state.", "The crystal lies 24 meV per atom above another structure of this formula, a measured one (COD 1510065) in space group Cmcm.", "At its size, the gap in r²SCAN is typically 20 to 40% too narrow, by our tests, and can be under half the real one."]}, "run_times": {"this_property": ["HSE06 single point with band energies (4 atoms, 256 k-points, bands at 2 k-points): 23 s on 16 vCPUs (AMD EPYC).", "r²SCAN single point with independent-particle optics (4 atoms, 400 k-points, 49 bands, k·p interpolation between the k-points): 26 s on 4 vCPUs (AMD EPYC).", "r²SCAN single point with independent-particle optics (4 atoms, 400 k-points, 1 k-point for the optics, 17 empty bands): 9 s on 4 vCPUs (AMD EPYC).", "Together these used 8.5 vCPU-minutes."]}}